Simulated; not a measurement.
{"formula": "ZrPd15Bi4", "space_group": "P4/mmm", "property": "orbital make-up of the electronic states", "method": {"name": "r²SCAN, with Löwdin's projections of the states", "program": "our DFT code", "known_error": "In our tests on 61 crystals, our DFT code and VASP agreed within 0.05 eV on a centre and 1 point on a share nine times in ten, but another choice of orbitals often changes a share by 10 to 60% of itself, and typically moves a centre by 0.1 eV, or by 0.3 for an early metal's d and 0.7 for a metal's p."}, "notes": ["Our DFT code projects the states on free atoms' orbitals, made orthogonal by Löwdin's method, and our own script averages over energy, so counts and shares are approximate.", "A shell's centre is the mean energy of the middle 80% of its filled states, over all its element's atoms, and its marks are the means around their 10% and 90% points. Its count includes its share of the bonds, so a formally empty shell has one too.", "Energies are from the Fermi level, and states are counted down to −12 eV, or −17 for Zr 4d, Bi 6s and Bi 6p. A shell may have gaps between its marks, so its centre is a mean and needn't be a level. Weight in a distant band can pull a mark far out, and the centre too.", "Densities of states are of both spins, and are converged to about 5%, except beside narrow peaks and in dips. Those at the Fermi level are averaged over about 0.1 eV, so beside a steep edge they take in its tail.", "The rest of the states lies in shells that aren't named, such as most elements' outer s, or in no orbital, as between the atoms. Most metals' empty p shells aren't projected on, so their neighbours' counts and shares take in part of that weight.", "These states are calculated without spin–orbit coupling, which would split Bi 6p."], "values": {"filled_shells": {"Zr 4d": {"electrons_per_atom": 2.7, "centre_eV": -3.42, "lower_mark_eV": -5.3, "upper_mark_eV": -1.1}, "Pd 4d": {"electrons_per_atom": 9.3, "centre_eV": -3.02, "lower_mark_eV": -4.8, "upper_mark_eV": -1.4}, "Bi 6s": {"electrons_per_atom": 1.7, "centre_eV": -11.53, "lower_mark_eV": -12.7, "upper_mark_eV": -3.2}, "Bi 6p": {"electrons_per_atom": 3.0, "centre_eV": -4.63, "lower_mark_eV": -6.3, "upper_mark_eV": -1.0}}, "states_at_the_fermi_level_per_eV_per_atom": 0.77, "mean_states_per_eV_per_atom_in_ranges_from_the_fermi_level": {"−1.5 to 0 eV": 0.6, "−0.3 to 0 eV": 0.47, "0 to 0.3 eV": 0.73, "0 to 1.5 eV": 0.49}, "shares_at_the_fermi_level_percent": {"Pd 4d": 54, "Bi 6p": 30, "Zr 4d": 4, "Bi 6s": 2, "the rest": 11}, "states_at_the_fermi_level_per_eV_per_atom_of_its_element": {"Zr 4d": 0.56, "Pd 4d": 0.56, "Bi 6s": 0.061, "Bi 6p": 1.14}}, "structure": {"cell": {"a": 4.073, "c": 20.513}, "sites": [["Zr", "1a", 0, 0, 0], ["Pd", "1c", 0.5, 0.5, 0], ["Pd", "2e", 0, 0.5, 0.5], ["Pd", "2h", 0.5, 0.5, 0.1958], ["Pd", "2h", 0.5, 0.5, 0.3981], ["Pd", "4i", 0, 0.5, 0.0936], ["Pd", "4i", 0, 0.5, 0.2975], ["Bi", "2g", 0, 0, 0.1981], ["Bi", "2g", 0, 0, 0.3991]], "relaxed_in": "r²SCAN", "starting_structure": "a calculated one from the Alexandria database"}, "ground_state": {"method": "r²SCAN", "program": "our DFT code", "energy_above_hull_meV_per_atom": 28, "magnetic_order": "none"}, "notes_on_the_results": {"notes": ["Within 1.5 eV of the Fermi level the density of states, per eV and atom and averaged over about 0.1 eV, is highest (1.09) at −1.00 eV. Within 1.5 eV of the Fermi level it is lowest (0.17) at −0.45 eV."]}, "run_times": {"this_property": ["Our DFT code, r²SCAN single point with density of states (20 atoms, 243 k-points, 1,024-point k-mesh for the density of states): 45 s on 16 vCPUs (AMD EPYC)."]}}